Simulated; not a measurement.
{"fragment": "Ti(CH3CH(CH3)O)4(NH3)", "formula": "TiC12H31NO4", "face": "TiN(100)", "about": "Part of a network of reactions for the thermal atomic layer deposition of TiN on itself. The slab was cut from the crystal at rev-vdW-DF2's lattice (a = 4.230 Å), and is 6.4 Å thick, with its lowest 50% of atoms held and N and Ti outermost. In rev-vdW-DF2 it had the lowest surface energy of 6 endings with the film's own formula, of 6 low-index faces that aren't polar, each in its smallest cell. In rev-vdW-DF2's tests of this slab with Cl, CO and an adatom, a finer k-mesh than the energies' moved an energy of adsorption by up to 0.03 eV (1.4%), a wider cell (where the site was the same) by 0.010 eV (0.5%), and more held layers by 0.12 eV (6.2%), where the percentages are of those energies' mean size. Its low work function can bring the program's warning of density in the vacuum, but 7.5 Å more vacuum moved the energies of NH₃, NH₂ and Br by under 0.001 eV (0.1% of their binding). Vibrations are taken on a rigid slab, so by the reduced mass the stretch of a bond to one of its N, other than H's, can be a quarter or more too low.", "method": "Plane-wave PAW DFT. rev-vdW-DF2 made the structures and vibrations, from starts that learned potentials proposed, and r²SCAN+rVV10, optB88-vdW and RPBE are single points on those structures. optB88-vdW is close kin to rev-vdW-DF2, so their agreement shows little, and RPBE has no dispersion, so it binds large fragments too weakly. A star marks what is adsorbed. Each fragment is alone in its cell on a clean face, where a film that grows is crowded and rough. Energies are electronic, with no zero-point energy unless they say so. The slab is Ti60N60, with its lowest 60 atoms held, in a cell of 1.34 nm² by 25 Å, with a dipole correction. Its k-mesh is 2×2 shifted for structures and 2×2 shifted for energies, which are extrapolated from a Gaussian smearing of 0.2 eV. Each energy had a search for lower electronic states. rev-vdW-DF2's also tested for a magnet, and the other methods have spin only where it found one. Free molecules and solids were relaxed in rev-vdW-DF2 too, in cells and meshes of their own, and each method has one cutoff for them and the slab. Atoms count as bonded within 1.22 times the sum of their covalent radii plus 0.1 Å, and hollows of different stacking aren't told apart. Wavenumbers are with the slab held still, so by the reduced mass the stretch of a bond to one of its atoms is too low, by up to about half where that atom is much the lighter.", "search": "The learned potential PET-MAD relaxed 112 starts, which were made by docking it at random sites. It then tried 96 changes to the lowest. Another learned potential relaxed 144 more starts. DFT relaxed 3 of the proposed structures.", "known_errors": ["Against 9 binding energies of H, O and small molecules on Ru, Rh and Ir, derived from measurements, the mean absolute error was 0.33 eV (29% of the mean size) in rev-vdW-DF2, 0.49 (43%) in r²SCAN+rVV10, 0.33 (29%) in optB88-vdW and 0.29 (25%) in RPBE. In rev-vdW-DF2, all of them were too strong. RPBE's error is mostly that of NH₃ and two alkanes, which it binds too weakly or not at all. In rev-vdW-DF2, 7 differences between them of over 0.2 eV (0.61 on average) were 25% off, and 100% had the right sign. So rev-vdW-DF2 missed our pass mark (0.2 eV and 25%, with differences under 50% off and 85% right in sign). Trends between faces are barely tested. No measured case had a halogen, a precursor or a large ligand, or was on Mo or a compound.", "In all 26 whole reactions that were checked against tabulated enthalpies (of metal halides, carbonyls and RuO₄), all four methods put the way from the gaseous precursor to the film too far uphill, by a mean 1.6 to 1.9 eV a molecule (47% to 57% of the mean size). Their spread doesn't show this error, and how it's shared among the steps is unknown.", "A random 75 early fragments were searched again, about three times as hard and from another seed. In rev-vdW-DF2 that found a state over 0.1 eV lower (3% of a mean formation energy) in 6 of them, by at most 0.8 eV. The larger ones among them had had about 50 to 65 starts on PET-MAD, where later ones have 112."], "first_starts_that_became_something_else_on_PET-MAD": {"Ti(CH3CH(CH3)O)4* + NH3*": 70}, "formation_energy_eV": {"reaction": "Ti(solid) + 12 CH4(g) + 4 H2O(g) + NH3(g) → Ti(CH3CH(CH3)O)4(NH3)* + 14 H2(g)", "rev-vdW-DF2": -0.17, "r²SCAN+rVV10": -0.16, "optB88-vdW": -1.15, "RPBE": 6.64, "range": "7.79 eV, 384% of their mean size (0.99 eV without RPBE)", "signs": "differ, but only by RPBE's"}, "in_rev-vdW-DF2": {"bonded": "Ti to 1 N and 4 Ti; O to 1 Ti (×4)", "bonds_to_the_slab_Å": {"Ti1–N(s)": [1.99], "Ti1–Ti(s)": [2.92, 2.96, 2.97, 2.99], "O12–Ti(s)": [2.1], "O23–Ti(s)": [2.09], "O34–Ti(s)": [2.11], "O45–Ti(s)": [2.1]}, "own_bonds_Å": {"C2–C6": 1.53, "C6–C8": 1.53, "Ti1–O12": 2.05, "C6–O12": 1.42, "C13–C17": 1.53, "C17–C19": 1.53, "Ti1–O23": 2.05, "C17–O23": 1.42, "C24–C28": 1.52, "C28–C30": 1.53, "Ti1–O34": 2.03, "C28–O34": 1.43, "C35–C39": 1.53, "C39–C41": 1.53, "Ti1–O45": 2.05, "C39–O45": 1.42, "Ti1–N46": 2.31}, "bader_charge_e": -0.84, "bader_charges_e": {"Ti1": 1.92, "C2": 0.02, "C6": 0.57, "C8": -0.02, "O12": -1.17, "C13": 0.01, "C17": 0.56, "C19": -0.01, "O23": -1.17, "C24": 0.02, "C28": 0.53, "C30": 0.02, "O34": -1.18, "C35": -0.02, "C39": 0.56, "C41": 0.02, "O45": -1.17, "N46": -1.04}, "work_function_eV": {"clean": 3.18, "with_it": 2.01}, "d_band_centre_of_the_bonded_atoms_when_clean_eV": 0.79, "largest_move_of_a_slab_atom_Å": 0.2, "wavenumbers_cm-1": "43 57 63 72 73 81 93 104 115 126 134 141 145 153 163 173 184 189 202 206 211 212 224 227 237 240 246 253 256 265 269 286 291 308 315 320 332 340 393 398 404 409 414 425 428 439 443 492 498 529 533 540 542 815 816 817 820 879 885 887 893 896 897 900 901 931 932 937 947 1082 1089 1094 1105 1107 1108 1111 1115 1128 1140 1145 1146 1151 1286 1291 1295 1309 1311 1314 1321 1326 1328 1334 1335 1337 1337 1340 1343 1353 1407 1412 1413 1415 1420 1429 1429 1432 1435 1437 1440 1449 1450 1478 1485 1488 1593 1601 2827 2836 2847 2874 2878 2907 2907 2910 2921 2922 2932 2943 2961 2969 2973 2973 2983 2987 2988 2988 2994 3000 3002 3003 3022 3036 3046 3046 3342 3451 3463", "poses_and_their_eV_above_it_on_the_structures_mesh": [["Ti to 1 N and 4 Ti; O to 1 Ti (×4)", 0.0], ["Ti to 1 N and 4 Ti; O to 1 Ti (×4)", 0.15]], "structure_Å": "Ti1 0.00 0.00 2.05; C2 -2.86 2.75 3.46; H3 -1.90 3.17 3.79; H4 -3.61 2.91 4.26; H5 -3.20 3.30 2.57; C6 -2.73 1.26 3.13; H7 -2.39 0.74 4.06; C8 -4.10 0.66 2.79; H9 -3.99 -0.33 2.34; H10 -4.72 0.55 3.70; H11 -4.66 1.33 2.12; O12 -1.76 1.05 2.12; C13 3.13 -2.67 3.28; H14 2.24 -3.25 3.53; H15 3.87 -2.80 4.09; H16 3.58 -3.07 2.36; C17 2.81 -1.18 3.10; H18 2.41 -0.81 4.07; C19 4.08 -0.38 2.81; H20 4.74 -0.94 2.11; H21 3.84 0.61 2.42; H22 4.68 -0.26 3.74; O23 1.80 -0.99 2.12; C24 -0.45 -3.73 3.37; H25 0.20 -3.25 4.13; H26 0.18 -4.00 2.51; H27 -0.87 -4.65 3.81; C28 -1.57 -2.79 2.94; H29 -2.26 -3.37 2.30; C30 -2.38 -2.30 4.14; H31 -1.76 -1.82 4.91; H32 -3.16 -1.60 3.83; H33 -2.87 -3.16 4.62; O34 -1.06 -1.73 2.13; C35 0.55 4.14 2.77; H36 1.30 4.65 2.13; H37 0.41 4.78 3.66; H38 -0.42 4.08 2.25; C39 1.04 2.75 3.17; H40 0.35 2.41 3.98; C41 2.45 2.82 3.74; H42 2.51 3.56 4.56; H43 2.79 1.85 4.12; H44 3.15 3.14 2.95; O45 0.98 1.80 2.12; N46 0.11 -0.05 4.36; H47 0.27 -1.01 4.66; H48 0.89 0.51 4.72; H49 -0.74 0.28 4.82; Ti(s) -1.85 1.16 0.03; Ti(s) 1.13 1.90 0.04; Ti(s) -1.09 -1.81 0.02; Ti(s) 1.87 -1.08 0.03; N(s) 0.01 0.04 0.06"}, "run_times": ["a search for a fragment's poses with the learned potential PET-MAD (169 atoms): 2,836 s on 16 vCPUs (Intel Xeon).", "relaxations with a learned potential, and not DFT (169 atoms): 51 s on one shared H100.", "rev-vdW-DF2 relaxation of a slab, 4 runs (120 to 169 atoms): 53 to 588 s each on 16 vCPUs (AMD EPYC, Intel Xeon).", "rev-vdW-DF2 single point on a slab, with a search for lower electronic states, 3 runs (120 to 169 atoms): 85 to 949 s each on 16 vCPUs (AMD EPYC, Intel Xeon).", "r²SCAN+rVV10 single point on a slab, with a search for lower electronic states, 2 runs (120 to 169 atoms): 297 to 553 s each on 16 vCPUs (Intel Xeon).", "optB88-vdW single point on a slab, with a search for lower electronic states, 2 runs (120 to 169 atoms): 52 to 63 s each on 16 vCPUs (AMD EPYC).", "RPBE single point on a slab, with a search for lower electronic states, 2 runs (120 to 169 atoms): 45 to 72 s each on 16 vCPUs (AMD EPYC, Intel Xeon).", "rev-vdW-DF2 force constants of an adsorbate by finite differences in the DFT code, 9 runs (169 atoms): 735 to 4,699 s each on 16 vCPUs (AMD EPYC, Intel Xeon)."]}